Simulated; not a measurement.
{"formula": "Sc3CrRu4", "space_group": "P4/mmm", "property": "magnetocrystalline anisotropy and orbital moments", "method": {"name": "r²SCAN with spin–orbit coupling, in the projected form, by second variation, summed by tetrahedra", "program": "dft", "known_error": "On 20 ferromagnetic metals in our tests, given their measured structures and orders, it had the measured easy direction for 16 and the anisotropy constant within a factor of two for 10, but another order can reverse its sign. r²SCAN has no unique form for spins that can tilt. On 60 random magnets with small cells, in the DFT code but with smearing, older PAW data and coarser k-meshes, the spin–orbit part in its multicollinear form, which we trust less, differed from the projected form's by a median of 21%, and had the other sign for 6. In the projected form, second variation came within 10% of self-consistent runs for 56 of the 58 of those that had both."}, "notes": ["In the calculated order, spins are opposed in half of the Cr–Cr pairs at 3.13 Å and in all at 4.43 Å. The real crystal's pattern can be another.", "The anisotropy is for 0 K, and includes the dipolar energy. We haven't tested the orbital moments against measurements.", "The remaining notes are on the crystal's structure and ground state.", "r²SCAN puts the magnetic metals Cr, Fe and Co too low in energy beside many of their compounds, so one that has been made can seem unstable, most of all where that element is among its competing phases.", "r²SCAN can give a metal moments that are too large, or that the real one lacks, and can choose the wrong order."], "values": {"anisotropy_constant_MJ_per_m3": 0.16, "anisotropy_energy_meV_per_magnetic_atom": 0.12, "easy_axis": "b", "hard_axis": "c", "direction_is_clear_of_the_k_point_error": true, "orbital_moments_μB": {"spins along b": {"Cr": 0.006}, "spins along a": {"Cr": 0.002}}}, "structure": {"cell": {"a": 3.13, "c": 12.621}, "sites": [["Sc", "1a", 0, 0, 0], ["Sc", "2g", 0, 0, 0.2546], ["Cr", "1b", 0, 0, 0.5], ["Ru", "2h", 0.5, 0.5, 0.1292], ["Ru", "2h", 0.5, 0.5, 0.3881]], "relaxed_in": "r²SCAN", "starting_structure": "a calculated one from the Alexandria database"}, "ground_state": {"method": "r²SCAN", "program": "dft", "energy_above_hull_meV_per_atom": 46, "magnetic_order": "antiferromagnetic"}, "notes_on_the_results": {"notes": ["Spin–orbit coupling is added to the collinear state by second variation. In r²SCAN the spin moments within atomic spheres are Cr ±2.28 μB.", "The easiest direction is b. Spins along a cost 0.122 meV per magnetic atom more, and along c, the hardest, 0.523. The barrier between the first two is K = 0.158 MJ/m³, to within about 0.022 from the k-points and how they are summed. The order has less symmetry than the crystal, and this is for the domain whose spins are reversed by the shortest step along b and kept by that along a.", "In meV per magnetic atom, the energy along a less that along b is made of +0.165 from spin–orbit coupling in second variation with smearing, +0.010 from removing the smearing and −0.052 from the dipolar fields between the atoms (without a sample's shape). Half the change in each element's spin–orbit energy is Sc +0.002, Cr −0.076, Ru +0.239. That splits what two elements cause together equally between them, and would add up to the first part if second order were exact.", "Orbital moments are means over a site's atoms, projected on orthogonalised (Löwdin) atomic orbitals, in second variation, and positive where parallel to the atom's spin.", "The dipolar part is summed over the spin density of the run without spin–orbit coupling. It leaves out each atom's field on itself, taking an atom to be all the points that lie nearest to it.", "In its projected form, r²SCAN sees the spin density only along the direction that is being tested, so a tilt of the spins away from that direction has no exchange field.", "The finest k-mesh has 1,152 points. The directions' energies are summed on it by tetrahedra, which have no smearing but converge more slowly with the k-mesh. The density, the spin and orbital moments and the elements' shares have a Gaussian smearing of 0.1 eV. The PAW data and the cutoff, of 528 eV, are the defaults of the DFT code."]}, "run_times": {"this_property": ["r²SCAN single point (16 atoms, 144 k-points, spin-polarised): 40 s on 8 vCPUs (Intel Xeon).", "NumPy and SciPy, dipolar sum over the spin density: 6 s on 8 vCPUs (Intel Xeon).", "r²SCAN single point with force-theorem magnetic anisotropy, continued from the converged state (16 atoms, 144 k-points, 1,152-point k-mesh for the non-self-consistent bands, spin-polarised): 5.8 min on 8 vCPUs (Intel Xeon).", "Together these used 52 vCPU-minutes."]}}